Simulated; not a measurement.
{"formula": "Ag3Cu3P2S8", "space_group": "P1", "property": "second-order optical susceptibility", "method": {"name": "r²SCAN perturbation theory to third order, for the electrons at low frequency with the ions held", "program": "The DFT code, with our own scripts for the figures over directions", "known_error": "In our tests on CdTe, ZnGeP₂, GaAs and ZnO, whose gaps in r²SCAN are under 1.5 eV, the largest entries were 1.2, 1.2, 1.35 and 3.2 times those measured with infrared light (ZnO's by Zu et al., arXiv:2304.14532), and a smaller entry was far rougher."}, "notes": ["The response has local fields but no excitons, and keeps r²SCAN's own gap, which is about 1.5 eV on its k-mesh, though a mesh can miss the band edges.", "d is half of χ⁽²⁾, in Voigt's notation with x, y and z along a, b and c. Symmetry, and Kleinman's at low frequency, gives the entries that aren't listed, and all change sign in the inverted crystal.", "A powder's d is Kurtz and Perry's root mean square over orientations, which ignores phase matching. The largest d is a size, without its sign.", "Copper's filled 3d levels lie too high in r²SCAN, which often makes the gap far too narrow, so the electrons' response may be several times too large.", "The remaining notes are on the crystal's structure and ground state.", "r²SCAN puts Cu's and Ag's filled d levels too high, so such a compound's gap is typically 0.6 to 1.1 eV too narrow, and can close."], "values": {"powder_d_pm_per_V": 15.6, "largest_d_with_pump_and_harmonic_polarised_alike_pm_per_V": 25.9, "light_polarised_for_that_d": "at θ = 77° from z and φ = −2° from x", "d_pm_per_V": {"d11": 22.1, "d12": -13.2, "d31": 10.4, "d32": -9.21, "d13": -8.83, "d23": 6.43, "d22": 5.31, "d16": -2.18, "d33": 1.95, "d14": 0.43}, "refractive_indices_for_light_polarised": {"at θ = 29° from z and φ = −95° from x": 2.709, "at θ = 61° from z and φ = 96° from x": 2.721, "at θ = 85° from z and φ = 4° from x": 2.789}, "miller_ratio_pm_per_V": 0.057}, "structure": {"cell": {"a": 6.261, "b": 6.365, "c": 7.705, "alpha": 89.59, "beta": 89.63, "gamma": 89.48}, "sites": [["Ag", "1a", 0, 0, 0], ["Ag", "1a", 0.0079, 0.474, 0.7398], ["Ag", "1a", 0.4834, 0.2983, 0.4914], ["Cu", "1a", 0.0023, 0.4863, 0.2464], ["Cu", "1a", 0.4877, 0.8577, 0.7512], ["Cu", "1a", 0.494, 0.8416, 0.2468], ["P", "1a", 0.4944, 0.3482, 0.0019], ["P", "1a", 0.9805, 0.974, 0.4919], ["S", "1a", 0.313, 0.9351, 0.4967], ["S", "1a", 0.3624, 0.5026, 0.2161], ["S", "1a", 0.4001, 0.0326, 1.0012], ["S", "1a", 0.4005, 0.5022, 0.7772], ["S", "1a", 0.821, 0.363, 0.0141], ["S", "1a", 0.8521, 0.8471, 0.7159], ["S", "1a", 0.859, 0.8161, 0.278], ["S", "1a", 0.8894, 0.2846, 0.4752]], "relaxed_in": "r²SCAN", "starting_structure": "a calculated one from the Materials Project"}, "ground_state": {"method": "r²SCAN", "program": "dft", "energy_above_hull_meV_per_atom": 6, "magnetic_order": "none"}, "notes_on_the_results": {"notes": ["Miller's ratio is the powder's d over the cube of the mean linear susceptibility. The run bounds its own numerical error at 0.02 pm/V in an entry of d."]}, "run_times": {"this_property": ["r²SCAN DFPT Raman tensors and χ⁽²⁾ with their ground state (16 atoms, 48 k-points, 294-point k-mesh for the density and further k-points of its own for the field's response): 21 min on 16 vCPUs (AMD EPYC)."]}}